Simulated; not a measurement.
{"material": "amorphous Nb₃₉Ti₃₆Ba₂₅ oxide", "family": "optical oxide films and glasses", "design": {"base": "Ti", "second": "Ba", "second_percent": 25, "third": "Nb", "third_percent": 39, "fourth": null, "fourth_percent": 0}, "nominal_atomic_percent": {"Ba": 8.49, "Nb": 13.24, "O": 66.04, "Ti": 12.22}, "method": "The learned potential PET-MAD-S 1.6 cooled 6 melts of about 101 atoms (starting temperature 3300 to 4100 K) at 72 to 90 K/ps, with its pressure corrected to DFT's, to 45% of their starting temperature, and then to 300 K in a few ps. r²SCAN+rVV10 then relaxed each glass's atoms and volume at 0 K. Springs kept the hot anions from pairing. So fast a quench leaves more disorder than a real glass has, and the composition may really crystallise or unmix. VASP then calculated the cells in r²SCAN+rVV10 at one k-point, without spin. A cell counts as relaxed if no force is over 0.15 eV/Å. A learned potential proposes how the ions follow a strain or a field, and directions in which it slides are pinned. That can leave one cell's modulus a fifth too high. The moduli are Voigt's averages, an upper bound. Neighbours are counted within 1.32 times the cation's usual distance to its three nearest anions, and their means are over the cations. The mean bond length averages each kind of bond's median. The formation energy is from the elements' crystals and molecules, whose runs had their own cutoff and k-meshes, with no correction. The electrons' responses are plain r²SCAN's. The spectrum is of independent electrons on a finer mesh, with the empty bands raised by HSE06's shift. Tauc's line is fitted where α is 30,000 to 200,000 per cm, and no gap is given where it ends well below the cells' lowest transitions. The index is at 633 nm, from ε∞ in a finite field, with that spectrum's dispersion.", "check_against_measurements": {"summary": "Against measurements on dense films and bulk glasses of oxides and oxynitrides, this method's mean error, and its root-mean-square error in a change, were: density 1% low and 5% (45 cases); Young's modulus 18% low and 21% (29 cases); index 1% high and 3% (34 cases); dielectric constant κ 3% low and 37% (76 cases); Tauc gap 13% low and 23% (31 cases, and 1 with no value). Over amorphous materials of all sorts, they were 1% high and 2% for 50 bond lengths, and 1% high and 13% for 53 coordination numbers. No formation energy or thermal conductivity was compared.", "properties": {"density": {"bar": "met", "least_change_taken_as_resolved": "12%"}, "Young's modulus": {"bar": "missed, with an error in a change of 21% (23% among films), against a bar of 11% and 64% for predicting no change", "least_change_taken_as_resolved": "26%"}, "refractive index": {"bar": "missed, with an error in a change of 4.1% among films, against a bar of 3.5% and 19% for predicting no change", "least_change_taken_as_resolved": "7%"}, "dielectric constant κ": {"bar": "missed, with an error in a change of 37% (45% among films), against a bar of 15% and 90% for predicting no change", "least_change_taken_as_resolved": "57%"}, "Tauc gap": {"bar": "missed, with an error in a change of 23%, against a bar of 9% and 39% for predicting no change", "least_change_taken_as_resolved": "26%"}, "mean bond length": {"bar": "missed, with an error in a change of 2.7% among films, against a bar of 2% and 22% for predicting no change", "least_change_taken_as_resolved": "4%"}, "mean coordination number": {"bar": "missed, with an error in a change of 13% (15% among films), against a bar of 10% and 69% for predicting no change", "least_change_taken_as_resolved": "17%"}}}, "density_g_per_cm3": {"mean": 4.63, "standard_error": 0.066, "cells": 6}, "youngs_modulus_gpa": {"mean": 67.172, "standard_error": 5.415, "cells": 6}, "refractive_index": {"mean": 2.137, "standard_error": 0.009, "cells": 4}, "static_dielectric_constant": {"mean": 24.109, "standard_error": 1.178, "cells": 4}, "tauc_gap_ev": {"mean": 4.243, "standard_error": 0.055, "cells": 4}, "mean_coordination": {"mean": 6.229, "standard_error": 0.066, "cells": 6}, "mean_bond_length_angstrom": {"mean": 2.239, "standard_error": 0.007, "cells": 6}, "formation_energy_ev_per_atom": {"mean": -3.174, "standard_error": 0.009, "cells": 6}, "reuss_lower_bound_on_youngs_modulus_gpa": 58.721, "neighbours": {"Ba": {"O": {"number": 8.333, "median_distance_angstrom": 2.817}}, "Nb": {"O": {"number": 5.6, "median_distance_angstrom": 1.973}}, "O": {"Ba": {"number": 1.065, "median_distance_angstrom": 2.817}, "Nb": {"number": 1.123, "median_distance_angstrom": 1.973}, "Ti": {"number": 1.013, "median_distance_angstrom": 1.926}}, "Ti": {"O": {"number": 5.459, "median_distance_angstrom": 1.926}}}, "spectrum": {"note": "Near and below the gap it includes the defect states that so fast a quench leaves.", "photon_energy_ev": [3.2, 3.7, 4.2, 4.7, 5.2, 5.7, 6.2, 6.7, 7.2], "epsilon_2": [0.0, 0.0, 0.015, 0.624, 2.562, 4.075, 4.995, 5.065, 4.89]}, "notes_on_the_results": {"remarks": ["HSE06's highest filled and lowest empty levels at Γ, which may be a defect's, lie 4.14, 4.14, 4.22, 4.23 eV apart in the cells. It puts the six levels on each side of the gap 1.14 eV further apart, on average, than r²SCAN does.", "Tauc's line is fitted to the cells' mean r²SCAN spectrum of independent electrons, raised by that much, where α is 30,000 to 200,000 cm⁻¹. α first reaches 10,000 cm⁻¹ at 4.40 eV and 100,000 cm⁻¹ at 4.85 eV.", "The cells' own indices are 2.136, 2.121, 2.128, 2.162, and those cells' mean density is 4.720 g/cm³."]}, "run_times": ["melt and quench on the learned potential PET-MAD-S 1.6 (with VASP's single points, to correct its pressure), 6 runs (97 to 103 atoms): 5,246 to 9,751 s each on 4 vCPUs (AMD EPYC, Intel Xeon).", "r²SCAN+rVV10 relaxation in VASP, 6 runs (97 to 103 atoms): 612 to 3,934 s each on 16 vCPUs (AMD EPYC, Intel Xeon).", "r²SCAN response to a field in VASP, 4 runs (97 to 103 atoms): 2,637 to 4,621 s each on 16 vCPUs (AMD EPYC).", "r²SCAN+rVV10 force constants in VASP, 4 runs (97 to 103 atoms): 1,378 to 1,878 s each on 16 vCPUs (AMD EPYC).", "r²SCAN+rVV10 elastic constants in VASP, 6 runs (97 to 103 atoms): 1,036 to 2,978 s each on 16 vCPUs (AMD EPYC, Intel Xeon).", "HSE06 levels in VASP, 4 runs (97 to 103 atoms): 359 to 623 s each on 16 vCPUs (AMD EPYC, Intel Xeon).", "r²SCAN optical spectrum in VASP, 4 runs (97 to 103 atoms): 1,091 to 2,087 s each on 16 vCPUs (AMD EPYC, Intel Xeon)."]}